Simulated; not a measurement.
{"fragment": "CH3CHCH2", "formula": "C3H6", "covered_by": "Al(CH3)*, 6 in the cell, or 5.9 a nm²", "face": "RhAl(110)", "about": "Part of a network of reactions for the thermal atomic layer deposition of RhAl on itself. The slab was cut from the crystal at rev-vdW-DF2's lattice (a = 2.990 Å), and is 6.4 Å thick, with its lowest 50% of atoms held and Al and Rh outermost. In rev-vdW-DF2 it had the lowest surface energy of 8 endings of 5 low-index faces that aren't polar, each in its smallest cell, at chemical potentials midway between those of the film's equilibria with its two neighbouring solids. In rev-vdW-DF2's tests of this slab with Cl, CO and an adatom, a finer k-mesh than the energies' moved an energy of adsorption by up to 0.04 eV (2.3%), a wider cell (where the site was the same) by 0.009 eV (0.5%), and more held layers by 0.06 eV (3.7%), where the percentages are of those energies' mean size.", "method": "Plane-wave PAW DFT in our DFT code. rev-vdW-DF2 made the structures and vibrations, from starts that learned potentials proposed, and r²SCAN+rVV10, optB88-vdW and RPBE are single points on those structures. optB88-vdW is close kin to rev-vdW-DF2, so their agreement shows little. RPBE has no dispersion, so it binds large fragments too weakly, to the slab and to each other. A star marks what is adsorbed. Energies are electronic, with no zero-point energy unless they say so. PET-MAD ran with D3 dispersion. The slab is Al32Rh32, with its lowest 32 atoms held, in a cell of 1.01 nm² by 27.5 Å, with a dipole correction. Its k-mesh is 2×2 shifted for structures and 3×3 for energies, which are extrapolated from a Gaussian smearing of 0.2 eV. Each energy had a search for lower electronic states. rev-vdW-DF2's also tested for a magnet, and the other methods have spin only where it found one. In a bond or a structure the slab's atoms are marked (s) and the layer's (l), and z is from the slab's highest atom under the layer alone. Atoms count as bonded within 1.22 times the sum of their covalent radii plus 0.1 Å, and hollows of different stacking aren't told apart. Wavenumbers are with the slab held still, so by the reduced mass the stretch of a bond to one of its atoms is too low, by up to about half where that atom is much the lighter. The layer is held still too, so the stretch of a heavy atom's bond to one of its light atoms can be several times too low. The layer's copies are spectators, and whatever the equation names is added to them. Every structure has that same count, which stay whole on the slab but are arranged anew, and its energy is taken against the layer alone, as its own search arranged it, which needn't be the lowest way. What is added can squeeze the spectators into the rest of a small cell, which can cost more than on a wide face at this coverage. Only a metal atom that is added, bare or in a complex, may bond to spectators, and not if one of its ligands is their like. Any other bond to one counts as another species, and so as another step. Whether such a layer would form, or last at a process's temperature, isn't tested here.", "the_layer_alone_in_rev-vdW-DF2": {"copies_by_their_bonds": {"Al to 2 Al and 2 Rh": 6}}, "known_errors": ["Against 9 binding energies of H, O and small molecules on Ru, Rh and Ir, derived from measurements, the mean absolute error was 0.33 eV (29% of the mean size) in rev-vdW-DF2, 0.49 (43%) in r²SCAN+rVV10, 0.33 (29%) in optB88-vdW and 0.29 (25%) in RPBE. In rev-vdW-DF2, all of them were too strong. RPBE's error is mostly that of NH₃ and two alkanes, which it binds too weakly or not at all. In rev-vdW-DF2, 7 differences between them of over 0.2 eV (0.61 on average) were 25% off, and 100% had the right sign. So rev-vdW-DF2 missed our pass mark (0.2 eV and 25%, with differences under 50% off and 85% right in sign). Trends between faces are barely tested. No measured case had a halogen, a precursor or a large ligand, or was on Mo or a compound.", "That check is of clean faces. Among spectators only two values were checked, water's binding among O on Ru and CO's barrier to burning among O on Rh (with 0.44 of a layer, against the measured 0.5), and the mean absolute error was 0.18 eV (20% of the mean size) in rev-vdW-DF2, 0.33 (37%) in r²SCAN+rVV10, 0.18 (21%) in optB88-vdW and 0.27 (30%) in RPBE. These are too few for a pass.", "A lower arrangement may exist. A fragment that is no step's reactant has seldom had such a start.", "Of 161 random states and tops on covered faces, a search twice as long from another seed found one lower by over 0.1 eV for 29 (18%), by 1.12 eV at most, and only a higher one for 25. It found one for 1 of the 2 that had none.", "In 14 random cases with no spin in the narrower cells, VASP's r²SCAN+rVV10 gave the saddles' heights over their two ends within 0.008 eV of this program's on average (1.0% of their mean size), and 0.04 eV at worst."], "search": "The learned potential PET-MAD relaxed 72 starts, and then 32 changes to the lowest. Some were set aside, as it bonded to a spectator (12 starts). Another learned potential relaxed the lowest again. DFT relaxed 5 of the proposed structures.", "reaction": "CH3CHCH2(g) → CH3CHCH2*", "its_energy_eV": {"covered": {"rev-vdW-DF2": -0.2, "r²SCAN+rVV10": -0.22, "optB88-vdW": -0.28, "RPBE": 0.09, "range": "0.37 eV, 187% of their mean size (0.08 eV without RPBE)", "signs": "differ, but only by RPBE's"}, "clean": {"rev-vdW-DF2": -1.03, "r²SCAN+rVV10": -1.19, "optB88-vdW": -0.98, "RPBE": -0.2}}, "rise_from_the_clean_face_eV": {"rev-vdW-DF2": 0.83, "r²SCAN+rVV10": 0.98, "optB88-vdW": 0.7, "RPBE": 0.3, "range": "0.68 eV, 97% of their mean size (0.28 eV without RPBE)", "signs": "agree"}, "in_rev-vdW-DF2": {"bonded": "it lies clear of the slab", "bonded_on_the_clean_face": "C to 1 Rh (×2)", "bonds_to_the_slab_Å": "none, and the nearest contact is 5.71 Å", "own_bonds_Å": {"C1–H2": 1.09, "C1–H3": 1.09, "C1–C4": 1.33, "C4–H5": 1.1, "C4–C6": 1.5, "C6–H7": 1.1, "C6–H8": 1.1, "C6–H9": 1.1}, "bader_charge_e": -0.0, "bader_charges_e": {"C1": -0.06, "H2": 0.02, "H3": 0.01, "C4": -0.02, "H5": 0.01, "C6": 0.03, "H7": 0.0, "H8": 0.01, "H9": -0.0}, "work_function_eV": {"the_layer_alone": 3.98, "with_it": 3.97}, "wavenumbers_cm-1": "21 33 46 58 76 112 209 416 576 902 910 919 994 1031 1157 1289 1355 1401 1423 1440 1655 2925 2969 3011 3036 3042 3123", "to_the_nearest_spectators_Å": ["H9–H(l) 2.59", "C4–H(l) 3.00", "H9–H(l) 3.08"], "structure_Å": "C1 0.00 0.00 6.85; H2 1.01 -0.38 6.97; H3 -0.81 -0.73 6.87; C4 -0.24 1.30 6.70; H5 0.61 2.00 6.68; C6 -1.60 1.91 6.53; H7 -2.39 1.16 6.57; H8 -1.79 2.67 7.31; H9 -1.67 2.44 5.56; H(l) -3.85 2.99 4.26; H(l) 0.53 2.24 3.96; H(l) -2.44 5.12 4.25"}, "notes": ["CH3CHCH2* is bound differently on the clean face (C to 1 Rh (×2)), so the two faces' values are of unlike states."], "run_times": ["a search for a fragment's layers with the learned potential PET-MAD (124 atoms): 4,062 s on 16 vCPUs (AMD EPYC).", "anneals by molecular dynamics, and relaxations with a learned potential, and not DFT (94 atoms): 53 s on one shared H100.", "relaxations with a learned potential, and not DFT, 2 runs (94 to 103 atoms): 1 to 2 s each on one shared H100.", "rev-vdW-DF2 relaxation of a slab in our DFT code, 9 runs (94 to 103 atoms): 80 to 203 s each on 16 vCPUs (AMD EPYC, Intel Xeon).", "rev-vdW-DF2 single point on a slab in our DFT code, with a search for lower electronic states, 4 runs (94 to 103 atoms): 62 to 337 s each on 16 vCPUs (AMD EPYC, Intel Xeon).", "a search for a fragment's poses with the learned potential PET-MAD (73 atoms): 223 s on 16 vCPUs (AMD EPYC).", "a search for a fragment's poses among spectators with the learned potential PET-MAD (103 atoms): 345 s on 16 vCPUs (Intel Xeon).", "r²SCAN+rVV10 single point on a slab in our DFT code, with a search for lower electronic states, 2 runs (94 to 103 atoms): 125 to 153 s each on 16 vCPUs (AMD EPYC).", "optB88-vdW single point on a slab in our DFT code, with a search for lower electronic states, 2 runs (94 to 103 atoms): 51 to 81 s each on 16 vCPUs (Intel Xeon).", "RPBE single point on a slab in our DFT code, with a search for lower electronic states, 2 runs (94 to 103 atoms): 35 s each on 16 vCPUs (AMD EPYC).", "rev-vdW-DF2 force constants of an adsorbate by finite differences in our DFT code, 2 runs (103 atoms): 415 to 690 s each on 16 vCPUs (AMD EPYC, Intel Xeon)."]}